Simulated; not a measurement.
{"formula": "BaTa4O11", "space_group": "P6_322", "property": "elastic stiffness", "method": {"name": "r²SCAN, from the stresses under strains of about 1% with the atoms relaxed, at 0 K", "program": "dft", "known_error": "In our tests of r²SCAN on semiconductors and insulators without moments, the bulk modulus was typically 6% from the measured one (167 crystals), and the shear modulus 4%, mostly too high (57)."}, "notes": ["The constants are the independent ones, in Voigt's notation, with x along a and y in the plane of a and b.", "The values leave out spin–orbit coupling.", "The remaining notes are on the crystal's structure and ground state.", "In a wide-gap oxide of Ti, V, Nb, Ta, Mo or W, the gap in r²SCAN is typically 0 to 15% below the measured edge of absorption, by our tests.", "With spin–orbit coupling a gap in r²SCAN is usually too narrow, so it needn't be nearer the real one than the gap without."], "caution": "The crystal's structure or ground state is in some doubt; see the notes after the results.", "structure": {"cell": {"a": 6.316, "c": 12.463}, "sites": [["Ba", "2c", "1/3", "2/3", 0.25], ["Ta", "2d", "1/3", "2/3", 0.75], ["Ta", "6g", 0.6459, 0, 0], ["O", "4f", "1/3", "2/3", 0.0327], ["O", "6g", 0.243, 0, 0], ["O", "12i", 0.0713, 0.4349, 0.6523]], "relaxed_in": "r²SCAN", "starting_structure": "a calculated one from the Materials Project"}, "values": {"bulk_modulus_GPa": null, "shear_modulus_GPa": null, "young_modulus_GPa": null, "poisson_ratio": null, "elastically_stable": false, "elastic_constants_GPa": {"C11": 177, "C12": 226, "C13": 123, "C33": 415, "C44": 99.5}, "density_g_per_cm3": 8.0}, "ground_state": {"method": "r²SCAN", "program": "dft", "energy_above_hull_meV_per_atom": 12, "magnetic_order": "none"}, "notes_on_the_results": {"notes": ["The crystal is mechanically unstable, and has no moduli: the strain ε₆ lowers its energy.", "The remaining notes are on the crystal's structure and ground state.", "Another structure of this formula, one built by analogy with a form of PbTa₄O₁₁, in space group R32, lies 11 meV per atom below the crystal."]}, "run_times": {"this_property": ["r²SCAN relaxation in a fixed cell for the elastic constants, 5 runs (32 atoms, 75 k-points): from 14 s (1 step) to 78 s (7 steps) on 16 vCPUs (AMD EPYC), summing to 4.0 min."]}}